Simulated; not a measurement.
{"formula": "C4H8MnN2O6", "space_group": "C2/c", "property": "relaxed structure and formation energy", "method": {"name": "r²SCAN+U+rVV10 (U = 1.7 eV on Mn)", "program": "dft", "known_error": "On molecular and organic crystals with hydrogen in our tests, none with a Hubbard U, it put 14 formation energies 0.1 eV per atom below their measured enthalpies, and made volumes 5% too small, on average. Its competing phases and elements may have used one too. Put on one zero, their energies agreed within 0.13 meV per atom in nine of ten, but about one magnetic run in fifty ended in another state."}, "notes": ["The hull is built from a list of measured and predicted phases of these elements, in the same method. Most of those were relaxed by a learned potential and then loosely by DFT, which in a few left the potential's cell as it was.", "The energies of the metals with a U, and of O₂, F₂ and Cl₂, each have a shift that is fitted to measured formation enthalpies.", "The formation energy leaves out zero-point energy, which matters with so much hydrogen, and in our tests those of compounds rich in N–H bonds lay 0.06 to 0.19 eV per atom below their measured enthalpies.", "An organic compound can lie far above the hull and still keep, since its bonds change only over high barriers.", "The groups are judged by their atoms' distances, and leave out bonds to metals.", "A label such as H1 counts that element's sites, in the structure's order.", "The formation energy is relative to N₂ molecules, H₂ molecules, Mn's fitted energy, graphite and O₂'s fitted energy.", "Our list of phases has no other structure of this formula, so none was compared.", "In our tests on oxides of divalent Mn or Ni, the gap in r²SCAN with a U was mostly too narrow, by up to 1.8 eV.", "r²SCAN+U+rVV10 can choose the wrong magnetic order, or give one to a crystal that really has none."], "caution": "Some of these results are doubtful; see the notes after them.", "structure": {"cell": {"a": 12.72, "b": 8.755, "c": 8.089, "beta": 115}, "sites": [["N", "8f", 0.0704, 0.2085, 0.3978], ["H", "4e", 0, 0.4031, 0.25], ["H", "4e", 0, 0.6897, 0.25], ["H", "8f", 0.076, 0.0917, 0.3972], ["H", "8f", 0.1215, 0.2693, 0.512], ["H", "8f", 0.2476, 0.0671, 0.6738], ["Mn", "4c", 0.25, 0.25, 0], ["C", "4e", 0, 0.279, 0.25], ["C", "4e", 0, 0.8156, 0.25], ["C", "8f", 0.2092, 0.4928, 0.7062], ["O", "8f", 0.09, 0.1176, 0.86], ["O", "8f", 0.1639, 0.4461, 0.0517], ["O", "8f", 0.2078, 0.3513, 0.7343]], "relaxed_in": "r²SCAN+U+rVV10 (U = 1.7 eV on Mn)", "before_relaxation": {"source": "a measured one from the Crystallography Open Database", "space_group": "C2/c", "cell": {"a": 13.438, "b": 8.684, "c": 8.408, "beta": 118.15}, "sites": [["N", "8f", 0.0699, 0.2017, 0.3968], ["H", "4e", 0, 0.383, 0.25], ["H", "4e", 0, 0.6987, 0.25], ["H", "8f", 0.0744, 0.105, 0.396], ["H", "8f", 0.1108, 0.2534, 0.489], ["H", "8f", 0.2438, 0.0503, 0.6991], ["Mn", "4c", 0.25, 0.25, 0], ["C", "4e", 0, 0.2719, 0.25], ["C", "4e", 0, 0.8058, 0.25], ["C", "8f", 0.2158, 0.4858, 0.7029], ["O", "8f", 0.0884, 0.1276, 0.8613], ["O", "8f", 0.1762, 0.4561, 0.0496], ["O", "8f", 0.2057, 0.3477, 0.7361]]}}, "values": {"formation_energy_eV_per_atom": -0.859, "energy_above_hull_meV_per_atom": 125, "band_gap_eV": 3.61, "gap_is_direct": false, "least_direct_gap_eV": 3.68, "density_g_per_cm3": 1.91, "volume_Å3_per_atom": 9.72, "magnetic_order": "antiferromagnetic", "kind_of_order_is_decided_in_this_method": true, "net_moment_μB_per_formula_unit": 0.0, "covalent_groups_of_non_metals_per_formula_unit": {"CH5N2": 1, "CHO2": 3}, "dimensions_of_bonding": 3, "is_polar": false, "nearest_neighbours_Å": {"N–H": 1.02, "H–C": 1.09, "C–O": 1.25, "Mn–O": 2.17}, "neighbours": {"N": "2 H at 1.02 and 1.03 Å (120° apart) and 1 C at 1.31 Å", "H1, H2 and H5": "1 C at 1.09 to 1.10 Å", "H3 and H4": "1 N at 1.02 to 1.03 Å, facing 1 O at 1.81 to 1.88 Å (N–H···O 170 to 171°)", "Mn": "6 O (4 at 2.17 and 2 at 2.20 Å) [MnO₆ octahedron, angles 85 to 95°]", "C1": "1 H at 1.09 Å and 2 N at 1.31 Å (N–C–N 124°)", "C2 and C3": "1 H at 1.10 Å and 2 O at 1.25 to 1.26 Å (O–C–O 124 to 125°)", "O1, O2 and O3": "1 C at 1.25 to 1.26 Å and 1 Mn at 2.17 to 2.20 Å (C–O–Mn 118 to 124°)"}, "lowest_mixture_of_other_formulas": [{"formula": "(NH4)2CO3·H2O", "space_group": "Pnma", "share_of_atoms": 0.405, "formation_energy_eV_per_atom": -0.868, "structure_is_from": "OQMD"}, {"formula": "NH4CH2O2N", "space_group": "Ibam", "share_of_atoms": 0.262, "formation_energy_eV_per_atom": -0.74, "structure_is_from": "the Materials Project"}, {"formula": "MnCO3", "space_group": "R-3c", "share_of_atoms": 0.238, "formation_energy_eV_per_atom": -1.842, "structure_is_from": "the Materials Project"}, {"formula": "C", "share_of_atoms": 0.095}], "energy_above_that_mixture_meV_per_atom": 125}, "measured": ["Measured at 110 K: a = 13.438 Å, b = 8.684 Å, c = 8.408 Å and β = 118.15° (Inorganic Chemistry, 2014; COD 4338268). The relaxed volume is 5.6% smaller. In the measured cell, the relaxed fractional coordinates put every atom but H within 0.20 Å of its measured place, and every H within 0.29 Å. A measured place of H is often rough, above all where it was found with X-rays, which hardly see H and put it too near the atom that it is bonded to.", "Measured: volume 10.30 Å³/atom (110 K, diffraction)."], "notes_on_the_results": {"notes": ["DFT reaches this structure both by itself and after a learned potential has taken the relaxation's first steps. No distortion of lower symmetry was looked for, except any that an order of spins or orbitals brings, so the crystal may be unstable against one.", "Its volume ends 6% smaller than in the measured structure from which it began.", "The relaxed crystal is itself among the listed phases, one from the Materials Project, and the Materials Project or the COD lists a sample in its space group.", "In rougher runs, whose k-points may differ, another magnetic order has nearly the lowest one's energy, and a gap in r²SCAN+U+rVV10 that is about 0.3 eV narrower.", "Occupations of the d shells' natural orbitals, out of 1 for each spin, with U = 1.7 eV on Mn: Mn, majority 1.00 × 3, 0.99 × 2 and minority 0.09, 0.08, 0.02 × 2, 0.01.", "The band gap is indirect, from the zone-boundary point k = (1, 0, −0.5) to the zone-boundary point k = (0.5, 0.5, −0.5). The least direct gap lies at the zone-boundary point k = (0.5, 0.5, −0.5). Here k is in the reciprocal axes of the conventional cell."]}, "run_times": {"relaxation_and_ground_state": ["The learned potential PET-OMat, first guess at the structure, which DFT may not use (42 atoms): 24 s on 4 vCPUs (AMD EPYC).", "r²SCAN+U+rVV10 single point, 11 runs (spin-polarised): from 9 s (42 atoms, 24 k-points, light settings) to 28 s (84 atoms, 18 k-points, light settings) on 16 vCPUs (AMD EPYC), summing to 2.8 min.", "r²SCAN+U+rVV10 relaxation, 6 runs (42 atoms, spin-polarised): from 12 s (24 k-points, 2 steps) to 91 s (24 k-points, 12 steps) on 16 vCPUs (AMD EPYC), summing to 3.7 min.", "r²SCAN+U+rVV10 single point with band energies, 3 runs (42 atoms, 105 k-points, spin-polarised): from 27 s (bands at 30 k-points) to 66 s (bands at 109 k-points) on 16 vCPUs (AMD EPYC), summing to 2.3 min.", "Together these used 2.4 vCPU-hours."]}}